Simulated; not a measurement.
{"molecule": "HfEtCl2", "what": "The cross section and rate for the ionisation of dichloro(ethyl)hafnium by electrons, with its polarisability, in the gas", "formula": "C2H5Cl2Hf", "ligands": {"Et": "ethyl"}, "about": "Each species is calculated as one molecule in vacuum, in its lowest form found. Molecules are chosen to fill series, and some have never been made.", "series": ["The ions of MEtCl2, in the gas", "The ions of HfCl2X, in the gas", "The ions of HfEtClₙ, in the gas"], "method": {"structure": "The lowest form found of the neutral, a doublet, from starts that the learned potential OrbMol-v2 proposed. It was relaxed in ωB97X-D3(BJ), in PySCF.", "cross_section": "The binary-encounter-Bethe (BEB) model of Kim and Rudd (Phys. Rev. A 50, 3954), a formula with no fitted constant, on the binding and kinetic energies of Hartree–Fock orbitals from PySCF 2.15.1. Those are in def2-TZVP. The level with the largest share (100%) of the orbital that ωB97X-D3(BJ)'s ion lacks is moved to ωB97M-V's vertical ionisation energy, as is any that lies above that, and the others keep Hartree–Fock's energies, which are often too deep. The rates depend strongly on those levels, so they're rougher than the peak. It's the total over all the ions that a collision gives, but leaves out excitation followed by autoionisation. Orbitals of like energies are listed together. Atoms beyond Ne have that basis uncontracted, and SBKJC core potentials, after Huo and Kim (Chem. Phys. Lett. 319, 576). Ionisation from those cores is left out.", "on_G₀W₀'s_levels": "The same sum, on ωB97X-D3(BJ)'s orbitals in that basis, with their binding energies from PySCF's G₀W₀ (density-fitted, by analytic continuation), and with no level moved. Each estimates a band of the photoelectron spectrum, without spin–orbit coupling, though beyond about 20 eV a real band often breaks up into satellites. Levels that DFT puts deeper than 40 eV only keep DFT's energies, and are marked so. A level's make-up is Löwdin's, in the free atoms' orbitals. Each spin has levels of its own, which only roughly stand for the ion's multiplets.", "dipole_and_polarisability": "ωB97M-V without its VV10 term, in PySCF, with all electrons in x2c-TZVPPall and diffuse functions. The polarisability is the electronic part alone, from the dipole in small static fields."}, "checks_against_measurements": ["On 1 measured peak cross section of a transition metal's compound, BEB on Hartree–Fock's levels is off by 0.30 Å² (2.0%), but that is too few to judge. BEB on G₀W₀'s levels is off by 9.7%.", "The rates, and the cross sections away from the peak, aren't checked.", "On 23 measured first photoelectron bands of transition metals' compounds (mostly closed shells), G₀W₀ is off by a mean of 0.25 eV (2.6%) and at most 0.7 eV, which passes the limit of 5% that was set beforehand. Their deeper levels aren't checked.", "On 16 measured polarisabilities (of hydrides, halides, three metallocenes and OsO4), ωB97M-V is off by a mean of 0.31 Å³ (3.6%), which passes the limit of 6% that was set beforehand, as do its trends. It had no case like this one, so this counts as unchecked."], "vertical_ionisation_energy_eV": {"ωB97M-V": 7.53, "PBE0-D3(BJ)": 7.55, "r²SCAN-D4": 7.61, "B2GP-PLYP-D3(BJ)": 7.53, "CCSD(T)": 7.54}, "Hartree–Fock_orbitals_[binding_eV,kinetic_eV,electrons]": [[8.5, 25.9, 1, "moved to the ionisation energy"], [10.6, 32.6, 2], [12.7, 22.4, 5], [13.0, 22.2, 3], [13.5, 26.8, 4], [14.1, 30.3, 2], [14.5, 24.6, 2], [15.9, 25.1, 2], [16.5, 23.8, 2], [22.7, 33.5, 2], [27.6, 34.4, 2], [29.0, 15.7, 4], [45.0, 43.8, 2], [45.9, 42.8, 4], [82.3, 33.1, 2], [305.2, 435.9, 4]], "BEB_cross_section_Å²": {"8 eV": 0.0687, "10 eV": 0.372, "12 eV": 0.8, "15 eV": 2.49, "20 eV": 6.42, "30 eV": 11.4, "50 eV": 15.3, "70 eV": 16.0, "100 eV": 15.4, "200 eV": 12.0, "500 eV": 6.92, "1000 eV": 4.17}, "its_peak": {"eV": 70, "Å²": 16.0}, "BEB_rate_coefficient_for_Maxwellian_electrons_m³_per_s": {"kT = 2 eV": {"value": 5.6e-16, "with_the_methods'_highest_and_lowest_ionisation_energies": [5.4e-16, 5.6e-16]}, "kT = 3 eV": {"value": 3.8e-15, "with_the_methods'_highest_and_lowest_ionisation_energies": [3.8e-15, 3.8e-15]}, "kT = 5 eV": {"value": 2.3e-14, "with_the_methods'_highest_and_lowest_ionisation_energies": [2.3e-14, 2.3e-14]}, "kT = 10 eV": {"value": 1.2e-13, "with_the_methods'_highest_and_lowest_ionisation_energies": [1.2e-13, 1.2e-13]}}, "on_G₀W₀'s_levels": {"G₀W₀_levels_[binding_eV,kinetic_eV,electrons,make-up]": [[7.5, 26.0, 1, "68% Hf 5d, 28% Hf 6s"], [9.8, 33.1, 2, "60% C 2p"], [12.0, 22.9, 4, "96% Cl 3p"], [12.2, 22.5, 4, "84% Cl 3p"], [12.7, 26.9, 2, "68% Cl 3p"], [12.8, 27.5, 2, "42% C 2p, 37% H 1s"], [13.3, 30.4, 2, "58% C 2p"], [13.6, 25.2, 2, "70% Cl 3p"], [14.9, 25.5, 2, "64% C 2p, 26% H 1s"], [15.5, 24.2, 2, "64% C 2p, 31% H 1s"], [20.2, 34.3, 2, "38% C 2s, 36% H 1s"], [24.0, 35.3, 2, "60% C 2s, 30% H 1s"], [24.5, 15.7, 4, "90% Cl 3s"], [41.6, 43.3, 5, "98% Hf 5p", "DFT's"], [42.0, 42.7, 1, "97% Hf 5p", "DFT's"], [73.9, 33.6, 2, "98% Hf 5s", "DFT's"], [279.4, 435.5, 4, "99% C 1s", "DFT's"]], "BEB_cross_section_Å²": {"8 eV": 0.0683, "10 eV": 0.391, "12 eV": 0.934, "15 eV": 3.35, "20 eV": 7.74, "30 eV": 13.3, "50 eV": 17.3, "70 eV": 17.9, "100 eV": 17.1, "200 eV": 13.2, "500 eV": 7.55, "1000 eV": 4.53}, "its_peak": {"eV": 67, "Å²": 17.9}, "BEB_rate_coefficient_for_Maxwellian_electrons_m³_per_s": {"kT = 2 eV": 6.9e-16, "kT = 3 eV": 4.8e-15, "kT = 5 eV": 2.8e-14, "kT = 10 eV": 1.4e-13}, "agreement": "Its first level, at 7.53 eV, is within 1% of ωB97M-V's vertical ionisation energy without its spin–orbit shift. Its peak is 12% above that on Hartree–Fock's levels, and its rate at kT = 3 eV is 24% above theirs."}, "in_ωB97M-V": {"dipole_moment_D": 1.51, "mean_polarisability_Å³": 14.8}, "atoms_in_ωB97X-D3(BJ)_Å": "Hf 0.000 0.000 0.000; C -1.696 -1.098 2.437; C -0.663 -1.553 1.394; H -1.991 -1.911 3.107; H -1.305 -0.289 3.062; H -2.606 -0.721 1.963; H -1.061 -2.383 0.789; H 0.236 -1.957 1.885; Cl 1.752 -0.687 -1.400; Cl -1.119 2.058 0.159", "run_times": ["ωB97X-D3(BJ) relaxations of a neutral species, with its vibrations, and its single points in four functionals and with spin–orbit coupling, and its ions at that structure, its Hartree–Fock orbitals and its dipole in small fields, in PySCF (10 atoms): 812 s on 8 vCPUs (AMD EPYC).", "ωB97X-D3(BJ) single points of a neutral and its cation, with the neutral's Hartree–Fock orbitals and G0W0 levels, in PySCF (10 atoms): 130 s on 4 vCPUs (AMD EPYC)."]}